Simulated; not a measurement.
{"formula": "La3AgIn2", "space_group": "P4/mmm", "property": "Bader charges", "method": {"name": "r²SCAN, with Bader's analysis of the density", "program": "our DFT code", "known_error": "In our tests on over 100 crystals, our DFT code's and VASP's mean charges of an element differed by 0.01 e in the median, and by about 0.3 e at most, in perchlorates, where our DFT code's match a calculation with all the electrons."}, "notes": ["A Bader charge is not an oxidation state: in a salt it's usually smaller, and in an alloy it also counts how the atoms share the space.", "Our own script averages the atoms' charges, and gives any maximum of the density on a bond between two like atoms of a non-metal or metalloid to those atoms.", "Electrons between the atoms, as in an electride, count as an atom's unless the density has a maximum there."], "caution": "The crystal's structure or ground state is in some doubt; see the notes after the results.", "structure": {"cell": {"a": 3.76, "c": 12.664}, "sites": [["La", "1a", 0, 0, 0], ["La", "2g", 0, 0, 0.3435], ["Ag", "1d", 0.5, 0.5, 0.5], ["In", "2h", 0.5, 0.5, 0.1747]], "relaxed_in": "r²SCAN", "starting_structure": "a calculated one from the Alexandria database"}, "values": {"mean_charges_e": {"La": 1.21, "Ag": -1.2, "In": -1.21}, "mean_basin_volumes_Å3": {"La": 26.0, "Ag": 30.2, "In": 35.4}}, "ground_state": {"method": "r²SCAN", "program": "our DFT code", "energy_above_hull_meV_per_atom": 19, "magnetic_order": "ferromagnetic", "kind_of_order_is_decided_in_this_method": false}, "notes_on_the_results": {"notes": ["The remaining notes are on the crystal's structure and ground state.", "The magnetic order is undecided, since a rougher run with opposed spins, which are slight within the atomic spheres, ended near or below parallel spins and wasn't followed up. DFT often gives a metal weak moments that the real one lacks, so this one's may not be real."]}, "run_times": {"this_property": ["Our DFT code, r²SCAN single point with Bader charges (6 atoms, 484 k-points, spin-polarised): 71 s on 4 vCPUs (AMD EPYC)."]}}